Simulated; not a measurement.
{"material": "amorphous Zr₅₈Ta₄₂ oxide", "family": "amorphous high-κ oxides", "design": {"base": "Zr", "second": "Ta", "second_percent": 42, "third": null, "third_percent": 0, "fourth": null, "fourth_percent": 0, "nitrogen": 0}, "nominal_atomic_percent": {"O": 68.85, "Ta": 13.08, "Zr": 18.07}, "method": "The learned potential PET-MAD-S 1.6 cooled 6 melts of about 100 atoms (starting temperature 3700 to 4500 K) at 81 to 99 K/ps, with its pressure corrected to DFT's, to 45% of their starting temperature, and then to 300 K in a few ps. r²SCAN+rVV10 then relaxed each glass's atoms and volume at 0 K. Springs kept the hot anions from pairing. So fast a quench leaves more disorder than a real glass has, and the composition may really crystallise or unmix. VASP then calculated the cells in r²SCAN+rVV10 at one k-point, without spin. A cell counts as relaxed if no force is over 0.15 eV/Å. A learned potential proposes how the ions follow a strain or a field, and directions in which it slides are pinned. That can leave one cell's modulus a fifth too high. The moduli are Voigt's averages, an upper bound. Neighbours are counted within 1.32 times the cation's usual distance to its three nearest anions, and their means are over the cations. The mean bond length averages each kind of bond's median. The formation energy is from the elements' crystals and molecules, whose runs had their own cutoff and k-meshes, with no correction. The electrons' responses are plain r²SCAN's. The spectrum is of independent electrons on a finer mesh, with the empty bands raised by HSE06's shift. Tauc's line is fitted where α is 30,000 to 200,000 per cm, and no gap is given where it ends well below the cells' lowest transitions. The index is at 633 nm, from ε∞ in a finite field, with that spectrum's dispersion.", "check_against_measurements": {"summary": "Against measurements on dense films and bulk glasses of oxides and oxynitrides, this method's mean error, and its root-mean-square error in a change, were: density 1% low and 5% (45 cases); Young's modulus 18% low and 21% (29 cases); index 1% high and 3% (34 cases); dielectric constant κ 3% low and 37% (76 cases); Tauc gap 13% low and 23% (31 cases, and 1 with no value). Over amorphous materials of all sorts, they were 1% high and 2% for 50 bond lengths, and 1% high and 13% for 53 coordination numbers. No formation energy or thermal conductivity was compared.", "properties": {"density": {"bar": "met", "least_change_taken_as_resolved": "12%"}, "Young's modulus": {"bar": "missed, with an error in a change of 21% (23% among films), against a bar of 11% and 64% for predicting no change", "least_change_taken_as_resolved": "26%"}, "refractive index": {"bar": "missed, with an error in a change of 4.1% among films, against a bar of 3.5% and 19% for predicting no change", "least_change_taken_as_resolved": "7%"}, "dielectric constant κ": {"bar": "missed, with an error in a change of 37% (45% among films), against a bar of 15% and 90% for predicting no change", "least_change_taken_as_resolved": "57%"}, "Tauc gap": {"bar": "missed, with an error in a change of 23%, against a bar of 9% and 39% for predicting no change", "least_change_taken_as_resolved": "26%"}, "mean bond length": {"bar": "missed, with an error in a change of 2.7% among films, against a bar of 2% and 22% for predicting no change", "least_change_taken_as_resolved": "4%"}, "mean coordination number": {"bar": "missed, with an error in a change of 13% (15% among films), against a bar of 10% and 69% for predicting no change", "least_change_taken_as_resolved": "17%"}}}, "known_limit": "In the comparison with measurements, five of nine films with much La or Zr had a calculated κ of 1.6 to 1.8 times the measured one, though two of LaLuO₃ had a third too little. So a rise in κ that comes from adding either may not be real.", "density_g_per_cm3": {"mean": 6.613, "standard_error": 0.065, "cells": 6}, "youngs_modulus_gpa": {"mean": 117.801, "standard_error": 3.716, "cells": 6}, "refractive_index": {"mean": 2.174, "standard_error": 0.008, "cells": 4}, "static_dielectric_constant": {"mean": 21.118, "standard_error": 0.542, "cells": 4}, "tauc_gap_ev": {"mean": 4.829, "standard_error": 0.083, "cells": 4}, "mean_coordination": {"mean": 6.237, "standard_error": 0.052, "cells": 6}, "mean_bond_length_angstrom": {"mean": 2.074, "standard_error": 0.005, "cells": 6}, "formation_energy_ev_per_atom": {"mean": -3.372, "standard_error": 0.008, "cells": 6}, "reuss_lower_bound_on_youngs_modulus_gpa": 105.914, "neighbours": {"O": {"Ta": {"number": 1.092, "median_distance_angstrom": 1.97}, "Zr": {"number": 1.73, "median_distance_angstrom": 2.14}}, "Ta": {"O": {"number": 5.756, "median_distance_angstrom": 1.97}}, "Zr": {"O": {"number": 6.583, "median_distance_angstrom": 2.14}}}, "spectrum": {"note": "Near and below the gap it includes the defect states that so fast a quench leaves.", "photon_energy_ev": [3.8, 4.3, 4.8, 5.3, 5.8, 6.3, 6.8, 7.3, 7.8], "epsilon_2": [0.0, 0.0, 0.04, 0.534, 2.117, 4.015, 5.353, 5.912, 5.839]}, "notes_on_the_results": {"remarks": ["HSE06's highest filled and lowest empty levels at Γ, which may be a defect's, lie 4.48, 4.63, 4.57, 4.79 eV apart in the cells. It puts the six levels on each side of the gap 1.08 eV further apart, on average, than r²SCAN does.", "Tauc's line is fitted to the cells' mean r²SCAN spectrum of independent electrons, raised by that much, where α is 30,000 to 200,000 cm⁻¹. α first reaches 10,000 cm⁻¹ at 4.95 eV and 100,000 cm⁻¹ at 5.50 eV.", "The cells' own indices are 2.167, 2.174, 2.197, 2.158, and those cells' mean density is 6.678 g/cm³."]}, "run_times": ["melt and quench on the learned potential PET-MAD-S 1.6 (with VASP's single points, to correct its pressure), 6 runs (96 to 103 atoms): 2,937 to 6,684 s each on 4 vCPUs (AMD EPYC, Intel Xeon).", "r²SCAN+rVV10 relaxation in VASP, 6 runs (96 to 103 atoms): 292 to 2,525 s each on 16 vCPUs (AMD EPYC, Intel Xeon).", "r²SCAN response to a field in VASP, 4 runs (96 to 103 atoms): 1,552 to 2,463 s each on 16 vCPUs (AMD EPYC).", "r²SCAN+rVV10 force constants in VASP, 4 runs (96 to 103 atoms): 435 to 682 s each on 16 vCPUs (AMD EPYC, Intel Xeon).", "r²SCAN+rVV10 elastic constants in VASP, 6 runs (96 to 103 atoms): 807 to 1,195 s each on 16 vCPUs (AMD EPYC, Intel Xeon).", "HSE06 levels in VASP, 4 runs (96 to 103 atoms): 176 to 228 s each on 16 vCPUs (AMD EPYC, Intel Xeon).", "r²SCAN optical spectrum in VASP, 4 runs (96 to 103 atoms): 609 to 1,010 s each on 16 vCPUs (AMD EPYC, Intel Xeon)."]}